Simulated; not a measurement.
{"formula": "RbLaNb2O7", "space_group": "Imma", "property": "orbital make-up of the electronic states", "method": {"name": "r²SCAN, with Löwdin's projections of the states", "program": "our DFT code", "known_error": "In our tests on 61 crystals, our DFT code and VASP agreed within 0.05 eV on a centre and 1 point on a share nine times in ten, but another choice of orbitals often changes a share by 10 to 60% of itself, and typically moves a centre by 0.1 eV, or by 0.3 for an early metal's d and 0.7 for a metal's p."}, "notes": ["Our DFT code projects the states on free atoms' orbitals, made orthogonal by Löwdin's method, and our own script averages over energy, so counts and shares are approximate.", "A shell's centre is the mean energy of the middle 80% of its filled states, over all its element's atoms, and its marks are the means around their 10% and 90% points. Its count includes its share of the bonds, so a formally empty shell has one too.", "What a shell has below the lowest energy that is counted, as in the 2s bands of N, O and F, is left out, so its count can be short.", "Energies are from the valence-band top, and states are counted down to −12 eV, or −17 for Rb 4p. A shell may have gaps between its marks, so its centre is a mean and needn't be a level. Weight in a distant band can pull a mark far out, and the centre too.", "The shares of the highest filled and the lowest empty state are means over any states that are degenerate with them. Those within 0.3 eV can differ, since a flatter band nearby can outweigh that state.", "The rest of the states lies in shells that aren't named, such as most elements' outer s, or in no orbital, as between the atoms. Most metals' empty p shells aren't projected on, so their neighbours' counts and shares take in part of that weight.", "The d shell of La is wide enough to take in part of the neighbours' states, so its weight in the filled states can be too high.", "The f shell of La is empty in the free atom, so its count is mixed in from other states, and its weight in the filled states depends much on the projection.", "These states are calculated without spin–orbit coupling, which would split Rb 4p.", "The remaining notes are on the crystal's structure and ground state.", "The gap in r²SCAN is typically 20 to 30% too narrow, by our tests."], "values": {"filled_shells": {"Rb 4p": {"electrons_per_atom": 6.0, "centre_eV": -8.92, "lower_mark_eV": -9.1, "upper_mark_eV": -8.7}, "La 5d": {"electrons_per_atom": 1.1, "centre_eV": -2.47, "lower_mark_eV": -4.4, "upper_mark_eV": -0.5}, "La 4f": {"electrons_per_atom": 0.2, "centre_eV": -1.42, "lower_mark_eV": -3.7, "upper_mark_eV": -0.2}, "Nb 4d": {"electrons_per_atom": 2.5, "centre_eV": -3.52, "lower_mark_eV": -4.9, "upper_mark_eV": -1.7}, "O 2p": {"electrons_per_atom": 4.8, "centre_eV": -2.09, "lower_mark_eV": -4.3, "upper_mark_eV": -0.4}}, "shares_within_0.3_eV_of_the_valence_band_top_percent": {"O 2p": 93, "La 5d": 2, "La 4f": 1, "Nb 4d": 1, "the rest": 3}, "shares_within_0.3_eV_of_the_conduction_band_bottom_percent": {"Nb 4d": 93, "O 2p": 4, "La 4f": 1, "La 5d": 1, "the rest": 1}, "shares_of_the_highest_filled_state_percent": {"O 2p": 94, "La 5d": 3, "La 4f": 1, "the rest": 3}, "shares_of_the_lowest_empty_state_percent": {"Nb 4d": 97, "La 4f": 2}}, "structure": {"cell": {"a": 5.481, "b": 22.207, "c": 5.519}, "sites": [["Rb", "4a", 0, 0, 0], ["La", "4e", 0, 0.25, 0.013], ["Nb", "8h", 0, 0.1468, 0.5045], ["O", "4e", 0, 0.25, 0.4395], ["O", "8g", 0.25, 0.1559, 0.25], ["O", "8g", 0.25, 0.6748, 0.25], ["O", "8h", 0, 0.068, 0.5495]], "relaxed_in": "r²SCAN", "starting_structure": "a calculated one from the Materials Project"}, "ground_state": {"method": "r²SCAN", "program": "our DFT code", "energy_above_hull_meV_per_atom": 11, "magnetic_order": "none"}, "notes_on_the_results": {"notes": ["The highest energy at which Rb 4p holds most of the states is −8.62 eV, and the next band begins 3.45 eV above that."]}, "run_times": {"this_property": ["Our DFT code, r²SCAN single point with density of states (22 atoms, 5×5×5 k-mesh, 11×11×11 k-mesh for the density of states): 77 s on 16 vCPUs (AMD EPYC)."]}}